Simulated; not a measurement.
{"formula": "Cr4O7", "space_group": "P-1", "property": "orbital make-up of the electronic states", "method": {"name": "r²SCAN+U (U = 1 eV on Cr), with Löwdin's projections of the states", "program": "our DFT code", "known_error": "In our tests on eleven compounds of Cr to Ni, VASP's U, which acts on other orbitals than our DFT code's, gave the d states 1 to 9 points more of the valence edge, in one made the lowest empty state another band's, and moved the d states' centre up by up to 0.4 eV and the anion's p down by up to 0.6 in the five where those were compared, while another choice of orbitals often changes a share by 10 to 60% of itself."}, "notes": ["Our DFT code projects the states on free atoms' orbitals, made orthogonal by Löwdin's method, and our own script averages over energy, so counts and shares are approximate.", "A shell's centre is the mean energy of the middle 80% of its filled states, over all its element's atoms, and its marks are the means around their 10% and 90% points. Its count includes its share of the bonds, so a formally empty shell has one too.", "What a shell has below the lowest energy that is counted, as in the 2s bands of N, O and F, is left out, so its count can be short.", "Energies are from the Fermi level, and states are counted down to −12 eV. A shell may have gaps between its marks, so its centre is a mean and needn't be a level. Weight in a distant band can pull a mark far out, and the centre too.", "The U lowers the filled states of the shell that it acts on and raises the empty ones, so these figures depend on its size.", "Densities of states are of both spins, and are converged to about 5%, except beside narrow peaks and in dips. Those at the Fermi level are averaged over about 0.1 eV, so beside a steep edge they take in its tail.", "The rest of the states lies in shells that aren't named, such as most elements' outer s, or in no orbital, as between the atoms. Most metals' empty p shells aren't projected on, so their neighbours' counts and shares take in part of that weight.", "The remaining notes are on the crystal's structure and ground state.", "r²SCAN+U can choose the wrong magnetic order, or give one to a crystal that really has none."], "caution": "The crystal's structure or ground state is in some doubt; see the notes after the results.", "structure": {"cell": {"a": 5.395, "b": 6.699, "c": 6.977, "alpha": 63.97, "beta": 71.7, "gamma": 77.18}, "sites": [["Cr", "2i", 0.179, 0.096, 0.2671], ["Cr", "2i", 0.1853, 0.0907, 0.7677], ["Cr", "2i", 0.2809, 0.6278, 0.5934], ["Cr", "2i", 0.286, 0.635, 0.0844], ["O", "2i", 0.0267, 0.1743, 0.016], ["O", "2i", 0.0818, 0.389, 0.2625], ["O", "2i", 0.1658, 0.7764, 0.3045], ["O", "2i", 0.2085, 0.944, 0.5694], ["O", "2i", 0.3662, 0.3399, 0.5841], ["O", "2i", 0.3969, 0.5279, 0.8508], ["O", "2i", 0.464, 0.8955, 0.8768]], "relaxed_in": "r²SCAN+U (U = 1 eV on Cr)", "starting_structure": "a calculated one from the Open Quantum Materials Database"}, "values": {"filled_shells": {"Cr 3d": {"electrons_per_atom": 4.0, "centre_eV": -3.22, "lower_mark_eV": -6.2, "upper_mark_eV": -0.8}, "O 2p": {"electrons_per_atom": 4.9, "centre_eV": -4.17, "lower_mark_eV": -6.3, "upper_mark_eV": -1.8}}, "states_at_the_fermi_level_per_eV_per_atom": 0.25, "mean_states_per_eV_per_atom_in_ranges_from_the_fermi_level": {"−1.5 to 0 eV": 0.43, "−0.3 to 0 eV": 0.32, "0 to 0.3 eV": 0.28, "0 to 1.5 eV": 0.12}, "shares_at_the_fermi_level_percent": {"Cr 3d": 48, "O 2p": 47, "the rest": 4}, "states_at_the_fermi_level_per_eV_per_atom_of_its_element": {"Cr 3d": 0.33, "O 2p": 0.18}}, "ground_state": {"method": "r²SCAN+U", "program": "our DFT code", "energy_above_hull_meV_per_atom": 15, "magnetic_order": "ferromagnetic"}, "notes_on_the_results": {"notes": ["Within 1.5 eV of the Fermi level the density of states, per eV and atom and averaged over about 0.1 eV, is highest (0.62) at −1.40 eV. Within 1.5 eV of the Fermi level it is lowest (0.000) at +1.30 eV.", "The remaining notes are on the crystal's structure and ground state.", "The electrons with a U may settle in several states, and this is the lowest that a search found in this cell.", "The crystal comes out as a metal with its U, which suits insulators: a U favours moments, and an order of charges or orbitals that would open a gap can be missed."]}, "run_times": {"this_property": ["Our DFT code, r²SCAN+U single point with density of states (22 atoms, 252 k-points, 1,573-point k-mesh for the density of states, spin-polarised): 4.4 min on 16 vCPUs (AMD EPYC)."]}}